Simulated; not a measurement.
{"guest": "Ni", "face": "NbSi₂(10-12)", "about": "Ni in place of Si, from the face inwards. That bears on whether it gathers at the face of a growing film of NbSi2, or is buried in it. The face was cut from the crystal with a = 4.81, c = 6.61 Å, with Si outermost.", "method": "Plane-wave PAW DFT in VASP 6.6.1, with its usual datasets at 450 eV. rev-vdW-DF2 made the structures, from the proposals of the learned potential PET-MAD. RPBE, BEEF-vdW and r²SCAN+rVV10 are single points on those, with all lengths scaled to each one's own lattice. The face is an ideal one, in a small cell with no other defect, and energies are electronic unless they say otherwise. The slab is Nb24Si52, 10.2 Å thick with its lowest 24 atoms held, in a cell of 1.02 nm² by 23.9 Å. Its k-mesh is 2×2 shifted for structures and 4×3 shifted for energies, which are extrapolated from a Gaussian smearing of 0.2 eV, and have a dipole correction. The slab's runs have no spin, and each state was tested for a magnet from one start in rev-vdW-DF2. As the clean slab relaxed, an atom moved by 0.39 Å from the ideal cut. Against rev-vdW-DF2's, lengths are +0.5% in RPBE, +0.0% in BEEF-vdW, -0.4% in r²SCAN+rVV10. The guest is counted from ferromagnetic solid Ni, and the atom that it replaces from solid Si, which needn't be in equilibrium with this compound.", "search": "One Si atom was replaced in each of 4 of its planes. At each site, PET-MAD relaxed 32 starts up to 1.5 Å off the site, and DFT the lowest one or two that stayed within 2.4 Å of it and left the other atoms on theirs. Any structure in which whole planes of the film had slid was set aside, even if lower, since these values are for the unfaulted film. The guest may be lower between the atoms, on top of the face, or where a neighbour has filled the site, none of which is sought here, and nor is any barrier.", "known_errors": ["Our check against measurements, mostly quoted ones, had only lone atoms in pure metals, with no halogen and only two on a lattice site. It added the interstitials' zero-point energies. For the deepest H's energy against the enthalpy of solution in the bulk, in 14 cases (H), rev-vdW-DF2 was off by a mean 0.11 eV (24% of their mean size), and by 21% in the changes between them, which met our mark. The first figure is 42% in RPBE, 52% in BEEF-vdW and 23% in r²SCAN+rVV10. For the face's state against the deepest, beside the enthalpy of segregation, in 15 cases (C, S, Si and H), rev-vdW-DF2 was off by a mean 0.29 eV (23% of their mean size), and by 56% in the changes between them, which missed our mark. The first figure is 25% in RPBE, 25% in BEEF-vdW and 30% in r²SCAN+rVV10. Those on a lattice site were off by 0.70 eV (50%) and 0.75 eV (79%), against measurements that we had marked beforehand as weak.", "In random samples, the differences between a case's states and tops moved by a mean 0.01 eV (1% of their mean size) and at most 0.10 eV, in 174 cases, with two more k-points each way in rev-vdW-DF2. Lone atoms' formation energies then moved by a mean 0.01 eV (1% of their mean size) and at most 0.14 eV, in 171 cases. The Bader charges' grid wasn't tested.", "Our DFT code, a second code with its own datasets, differed on the energies between states and tops by a mean 0.02 eV (1% of their mean size) and at most 0.14 eV, in 122 cases, and in r²SCAN+rVV10 by a mean 0.02 eV (1% of their mean size) and at most 0.15 eV, in 122 cases. It didn't repeat the formation energies.", "On lattice sites, a larger slab moved those differences in rev-vdW-DF2 by a mean 0.11 eV (13% of their mean size) and at most 0.53 eV, in 18 cases, and the formation energies by a mean 0.09 eV (5% of their mean size) and at most 0.59 eV, in 20 cases.", "Between the atoms, a larger slab moved those differences in rev-vdW-DF2 by a mean 0.08 eV (4% of their mean size) and at most 0.37 eV, in 9 cases, and the formation energies by a mean 0.05 eV (4% of their mean size) and at most 0.20 eV, in 9 cases.", "With three times the starts, on the same potential, 1 of 119 states and 1 of 15 tops were new or over 0.05 eV lower."], "sites": [{"site_under_the_outermost_atoms_Å": 0.0, "the_guest_lies": "beside or over the vacancy, rather than in it", "formation_energy_eV": {"rev-vdW-DF2": 1.22, "RPBE": 1.1, "BEEF-vdW": 1.18, "r²SCAN+rVV10": 1.2, "range": "0.12 eV, 10% of their mean size", "signs": "agree"}, "energy_over_that_at_4.1_Å_eV": {"rev-vdW-DF2": -0.06, "RPBE": -0.14, "BEEF-vdW": -0.13, "r²SCAN+rVV10": -0.24, "range": "0.18 eV, 126% of their mean size", "signs": "agree"}, "in_rev-vdW-DF2": {"move_off_the_site_Å": 1.16, "height_over_the_clean_face's_outermost_atoms_Å": -1.12, "nearest_neighbours_Å": {"Si": [2.16, 2.19, 2.22], "Nb": [2.51, 2.62, 2.66]}, "bader_charge_e": -1.05, "largest_move_of_a_film_atom_Å": 0.37, "it_and_its_neighbours_Å": "Ni 0.00 0.00 -1.12; Si -0.18 2.15 -1.23; Si -1.44 -1.45 -1.92; Si 1.19 -0.13 -2.98; Nb 2.38 0.72 -0.72; Nb 1.05 -2.39 -1.14; Nb -2.56 0.66 -0.76"}}, {"site_under_the_outermost_atoms_Å": 0.4, "the_guest_lies": "beside or over the vacancy, rather than in it", "formation_energy_eV": {"rev-vdW-DF2": 1.21, "RPBE": 1.08, "BEEF-vdW": 1.11, "r²SCAN+rVV10": 1.07, "range": "0.14 eV, 13% of their mean size", "signs": "agree"}, "energy_over_that_at_4.1_Å_eV": {"rev-vdW-DF2": -0.07, "RPBE": -0.16, "BEEF-vdW": -0.2, "r²SCAN+rVV10": -0.38, "range": "0.31 eV, 153% of their mean size", "signs": "agree"}, "in_rev-vdW-DF2": {"move_off_the_site_Å": 1.06, "height_over_the_clean_face's_outermost_atoms_Å": -1.44, "nearest_neighbours_Å": {"Si": [2.2, 2.22, 2.27, 2.41], "Nb": [2.5, 2.65, 2.7]}, "bader_charge_e": -0.94, "largest_move_of_a_film_atom_Å": 1.14, "it_and_its_neighbours_Å": "Ni 0.00 0.00 -1.44; Si 1.54 -0.96 -2.69; Si 0.06 2.19 -1.83; Si -1.29 0.05 -3.31; Si 1.17 -1.90 -0.54; Nb -1.35 -2.10 -1.63; Nb -2.43 1.04 -1.21; Nb 2.49 1.02 -1.17"}}, {"site_under_the_outermost_atoms_Å": 1.9, "the_guest_lies": "in the site", "formation_energy_eV": {"rev-vdW-DF2": 1.02, "RPBE": 0.98, "BEEF-vdW": 1.04, "r²SCAN+rVV10": 1.14, "range": "0.16 eV, 15% of their mean size", "signs": "agree"}, "energy_over_that_at_4.1_Å_eV": {"rev-vdW-DF2": -0.26, "RPBE": -0.26, "BEEF-vdW": -0.27, "r²SCAN+rVV10": -0.31, "range": "0.05 eV, 18% of their mean size", "signs": "agree"}, "in_rev-vdW-DF2": {"move_off_the_site_Å": 0.15, "height_over_the_clean_face's_outermost_atoms_Å": -2.03, "nearest_neighbours_Å": {"Si": [2.36, 2.39, 2.49, 2.65, 2.7], "Nb": [2.63, 2.65, 2.76, 2.79, 2.8]}, "bader_charge_e": -0.54, "largest_move_of_a_film_atom_Å": 0.3, "it_and_its_neighbours_Å": "Ni 0.00 0.00 -2.03; Si 0.03 -1.90 -0.62; Si 1.06 0.91 -0.09; Si -1.13 -1.86 -3.24; Nb 1.23 -0.87 -4.18; Si 2.27 1.11 -2.84; Nb -1.24 1.93 -0.69; Si -2.32 1.09 -2.88; Nb -2.43 -1.02 -1.19; Nb 2.44 -1.06 -1.20; Nb 0.00 2.23 -3.73"}}, {"site_under_the_outermost_atoms_Å": 4.1, "the_guest_lies": "in the site", "formation_energy_eV": {"rev-vdW-DF2": 1.28, "RPBE": 1.24, "BEEF-vdW": 1.3, "r²SCAN+rVV10": 1.45, "range": "0.21 eV, 16% of their mean size", "signs": "agree"}, "in_rev-vdW-DF2": {"move_off_the_site_Å": 0.08, "height_over_the_clean_face's_outermost_atoms_Å": -4.06, "nearest_neighbours_Å": {"Si": [2.43, 2.51, 2.52, 2.55, 2.7], "Nb": [2.64, 2.73, 2.78, 2.82, 2.85]}, "bader_charge_e": -0.44, "largest_move_of_a_film_atom_Å": 0.28, "it_and_its_neighbours_Å": "Ni 0.00 0.00 -4.06; Si 0.01 2.31 -3.28; Si -0.05 -2.06 -2.63; Si 1.11 -1.80 -5.42; Si 2.18 0.98 -4.92; Nb -0.06 0.28 -1.44; Si -2.36 1.00 -4.91; Nb -1.25 -0.87 -6.33; Nb 2.41 -1.14 -3.27; Nb -0.03 2.15 -5.88; Nb -2.49 -1.14 -3.27"}}], "run_times": ["rev-vdW-DF2 single points on a crystal at several volumes in VASP, 3 runs (1 to 9 atoms): 356 to 774 s each on 16 vCPUs (AMD EPYC).", "RPBE single points on a crystal at several volumes in VASP, 3 runs (1 to 9 atoms): 23 to 153 s each on 16 vCPUs (AMD EPYC).", "BEEF-vdW single points on a crystal at several volumes in VASP, 3 runs (1 to 9 atoms): 380 to 795 s each on 16 vCPUs (AMD EPYC).", "r²SCAN+rVV10 single points on a crystal at several volumes in VASP, 3 runs (1 to 9 atoms): 106 to 637 s each on 16 vCPUs (AMD EPYC).", "a search with the learned potential PET-MAD, 5 runs (76 atoms): 54 to 71 s each on 16 vCPUs (AMD EPYC, Intel Xeon).", "rev-vdW-DF2 relaxation of a slab in VASP, with the learned potential PET-MAD choosing the steps, 7 runs (76 atoms): 766 to 2,699 s each on 16 vCPUs (AMD EPYC, Intel Xeon).", "rev-vdW-DF2 single point on a slab in VASP, with Bader's charges by critic2, 6 runs (76 atoms): 550 to 1,197 s each on 16 vCPUs (AMD EPYC).", "RPBE, BEEF-vdW and r²SCAN+rVV10 single points on a slab in VASP, 5 runs (76 atoms): 2,829 to 7,393 s each on 16 vCPUs (AMD EPYC, Intel Xeon).", "rev-vdW-DF2 test for spin in VASP, 5 runs (76 atoms): 903 to 2,634 s each on 16 vCPUs (AMD EPYC, Intel Xeon)."]}